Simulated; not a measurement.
{"series": "Responses to fields and strains: Hf0.75Zr0.25O2 with 2n Gd on cation sites and n anion vacancies, in a cell of 32 formula units, stress-free", "what_changes": "the number n", "about": "These values are gathered from the members' own records, and the series may have further members that aren't given here. A pair of members is compared in the methods that have both. The methods disagree on it if two put it in opposite orders, each by more than any stated margin, and it's otherwise too close to tell if one is within that margin. Signs are counted likewise. A percentage is null where the mean size is within the margin. Agreement between methods doesn't show that they're right.", "quantities": [{"quantity": "the polar phase's mean static permittivity", "methods_and_checks": ["DFT, for one domain at 0 K, from structures that the learned potential PET-MAD proposed. Each functional has its own relaxations. Against measurements, the static permittivity of stress-free cells in r²SCAN+rVV10 had errors of −31 to +145% (8 values) in HfO2 and its alloys and −11 to +27% (6 values) in ZrO2 and its alloys."], "members": [{"member": "n = 0 (Hf24Zr8O64)", "r²SCAN+rVV10": 21.9, "r²SCAN": 22.6, "PBEsol": 23.2, "LDA": 21.9, "HSE06": 21.7}, {"member": "n = 1 (Hf23Zr7Gd2O63)", "r²SCAN+rVV10": 22.0, "r²SCAN": 22.7, "PBEsol": 23.4, "LDA": 22.1, "HSE06": 22.0}, {"member": "n = 2 (Hf21Zr7Gd4O62)", "r²SCAN+rVV10": 22.9, "r²SCAN": 23.4, "PBEsol": 24.5, "LDA": 23.3, "HSE06": 22.8}], "agreement": {"margin": 0.2, "all methods": {"on_each_member's_sign": {"agree": 3, "disagree": 0}, "on_each_pair's_order": {"agree": 2, "disagree": 0, "too_close_to_tell": 1}}, "r²SCAN against r²SCAN+rVV10": {"on_each_member's_sign": {"agree": 3, "disagree": 0}, "on_each_pair's_order": {"agree": 2, "disagree": 0, "too_close_to_tell": 1}, "mean_difference": 0.633, "mean_absolute_difference_as_percent_of_the_mean_size": 2.8, "mean_absolute_difference_in_changes_between_members_as_percent_of_their_mean_size": 20.0}, "PBEsol against r²SCAN+rVV10": {"on_each_member's_sign": {"agree": 3, "disagree": 0}, "on_each_pair's_order": {"agree": 2, "disagree": 0, "too_close_to_tell": 1}, "mean_difference": 1.43, "mean_absolute_difference_as_percent_of_the_mean_size": 6.4, "mean_absolute_difference_in_changes_between_members_as_percent_of_their_mean_size": 30.0}, "LDA against r²SCAN+rVV10": {"on_each_member's_sign": {"agree": 3, "disagree": 0}, "on_each_pair's_order": {"agree": 2, "disagree": 0, "too_close_to_tell": 1}, "mean_difference": 0.167, "mean_absolute_difference_as_percent_of_the_mean_size": 0.7, "mean_absolute_difference_in_changes_between_members_as_percent_of_their_mean_size": 40.0}, "HSE06 against r²SCAN+rVV10": {"on_each_member's_sign": {"agree": 3, "disagree": 0}, "on_each_pair's_order": {"agree": 2, "disagree": 0, "too_close_to_tell": 1}, "mean_difference": -0.1, "mean_absolute_difference_as_percent_of_the_mean_size": 0.4, "mean_absolute_difference_in_changes_between_members_as_percent_of_their_mean_size": 20.0}}}, {"quantity": "the polar phase's e33, in C/m²", "methods_and_checks": ["DFT, for one domain at 0 K, from structures that the learned potential PET-MAD proposed. Each functional has its own relaxations. Signs are for an axis along the polarisation, as counted from the fluorite structure. This quantity wasn't checked against measurements in HfO2 or ZrO2."], "members": [{"member": "n = 0 (Hf24Zr8O64)", "r²SCAN+rVV10": -1.46, "r²SCAN": -1.32, "PBEsol": -1.39, "LDA": -1.54, "HSE06": -1.32}, {"member": "n = 1 (Hf23Zr7Gd2O63)", "r²SCAN+rVV10": -1.46, "r²SCAN": -1.29, "PBEsol": -1.35, "LDA": -1.52, "HSE06": -1.25}, {"member": "n = 2 (Hf21Zr7Gd4O62)", "r²SCAN": -0.73, "PBEsol": -0.73, "LDA": -0.92, "HSE06": -0.67}]}, {"quantity": "the polar phase's d33 with its plane clamped, in pm/V", "methods_and_checks": ["DFT, for one domain at 0 K, from structures that the learned potential PET-MAD proposed. Each functional has its own relaxations. Signs are for an axis along the polarisation, as counted from the fluorite structure. This quantity wasn't checked against measurements in HfO2 or ZrO2."], "members": [{"member": "n = 0 (Hf24Zr8O64)", "r²SCAN+rVV10": -3.64, "r²SCAN": -3.28, "PBEsol": -3.61, "LDA": -3.89, "HSE06": -3.21}, {"member": "n = 1 (Hf23Zr7Gd2O63)", "r²SCAN+rVV10": -3.89, "r²SCAN": -3.42, "PBEsol": -3.72, "LDA": -4.06, "HSE06": -3.22}, {"member": "n = 2 (Hf21Zr7Gd4O62)", "r²SCAN": -1.77, "PBEsol": -1.75, "LDA": -2.26, "HSE06": -1.56}]}, {"quantity": "the tetragonal phase's mean static permittivity", "methods_and_checks": ["DFT, for one domain at 0 K, from structures that the learned potential PET-MAD proposed. Each functional has its own relaxations. Against measurements, the static permittivity of stress-free cells in r²SCAN+rVV10 had errors of −31 to +145% (8 values) in HfO2 and its alloys and −11 to +27% (6 values) in ZrO2 and its alloys."], "members": [{"member": "n = 0 (Hf24Zr8O64)", "r²SCAN+rVV10": 68.9, "r²SCAN": 96.3, "PBEsol": 72.9, "LDA": 50.6, "HSE06": 71.1}, {"member": "n = 1 (Hf23Zr7Gd2O63)", "r²SCAN+rVV10": 52.8, "r²SCAN": 61.9, "PBEsol": 54.6, "LDA": 40.4, "HSE06": 62.1}, {"member": "n = 2 (Hf21Zr7Gd4O62)", "note": "In r²SCAN+rVV10 it's nearer to the cubic phase than to the tetragonal one. In r²SCAN and HSE06 the tetragonal cell has distorted with the cell's own period, and only 38% of the Hf and Zr that could have eight bonds keep them. That can halve its permittivity. The other methods are in a less distorted form. In r²SCAN+rVV10 the tetragonal cell would deform if it were wholly free, so its permittivity is only that of a held cell. The other methods weren't tested for that. The tetragonal phase's ions don't respond linearly to fields of ±1 MV/cm in r²SCAN+rVV10, so its linear values may hold only for much smaller ones.", "PBEsol": 35.1, "LDA": 33.3, "HSE06": 26.7}]}, {"quantity": "the monoclinic phase's mean static permittivity", "methods_and_checks": ["DFT, for one domain at 0 K, from structures that the learned potential PET-MAD proposed. Each functional has its own relaxations. Against measurements, the static permittivity of stress-free cells in r²SCAN+rVV10 had errors of −31 to +145% (8 values) in HfO2 and its alloys and −11 to +27% (6 values) in ZrO2 and its alloys."], "members": [{"member": "n = 0 (Hf24Zr8O64)", "r²SCAN+rVV10": 17.9, "r²SCAN": 18.2, "PBEsol": 18.8, "LDA": 18.0, "HSE06": 17.5}, {"member": "n = 1 (Hf23Zr7Gd2O63)", "r²SCAN+rVV10": 17.7, "r²SCAN": 18.1, "PBEsol": 18.6, "LDA": 17.7, "HSE06": 17.4}, {"member": "n = 2 (Hf21Zr7Gd4O62)", "r²SCAN+rVV10": 17.8, "r²SCAN": 18.3, "PBEsol": 18.8, "LDA": 17.8, "HSE06": 17.6}], "agreement": {"margin": 0.2, "all methods": {"on_each_member's_sign": {"agree": 3, "disagree": 0}, "on_each_pair's_order": {"agree": 0, "disagree": 0, "too_close_to_tell": 3}}, "r²SCAN against r²SCAN+rVV10": {"on_each_member's_sign": {"agree": 3, "disagree": 0}, "on_each_pair's_order": {"agree": 0, "disagree": 0, "too_close_to_tell": 3}, "mean_difference": 0.4, "mean_absolute_difference_as_percent_of_the_mean_size": 2.2, "mean_absolute_difference_in_changes_between_members_as_percent_of_their_mean_size": null}, "PBEsol against r²SCAN+rVV10": {"on_each_member's_sign": {"agree": 3, "disagree": 0}, "on_each_pair's_order": {"agree": 0, "disagree": 0, "too_close_to_tell": 3}, "mean_difference": 0.933, "mean_absolute_difference_as_percent_of_the_mean_size": 5.2, "mean_absolute_difference_in_changes_between_members_as_percent_of_their_mean_size": null}, "LDA against r²SCAN+rVV10": {"on_each_member's_sign": {"agree": 3, "disagree": 0}, "on_each_pair's_order": {"agree": 0, "disagree": 0, "too_close_to_tell": 3}, "mean_difference": 0.0333, "mean_absolute_difference_as_percent_of_the_mean_size": 0.2, "mean_absolute_difference_in_changes_between_members_as_percent_of_their_mean_size": null}, "HSE06 against r²SCAN+rVV10": {"on_each_member's_sign": {"agree": 3, "disagree": 0}, "on_each_pair's_order": {"agree": 0, "disagree": 0, "too_close_to_tell": 3}, "mean_difference": -0.3, "mean_absolute_difference_as_percent_of_the_mean_size": 1.7, "mean_absolute_difference_in_changes_between_members_as_percent_of_their_mean_size": null}}}]}